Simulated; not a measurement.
{"formula": "MgZn3O4", "space_group": "Cm", "property": "spontaneous polarisation and its reversal", "method": {"name": "r²SCAN, by the Berry phase along a path from a relaxed non-polar structure, at 0 K", "program": "The DFT code, with our own scripts for that structure, the path, the branch and the barrier", "known_error": "In our tests on 22 ferroelectric phases, the polarisation at 0 K was typically 28% from the one measured at finite temperature and usually too high, by half or more in all five with barriers under 5 meV per atom. At worst it was 6.6 times the measured one in SrBi₂Ta₂O₉ and 3.5 times in Sn₂P₂S₆, or 1.9 and 2.3 times other published values, which we took up only after seeing those misses. No measurement tests the barrier or the field."}, "notes": ["The polarisation is the change from the reference, a non-polar structure halfway to the reversed crystal, on the one branch that the Berry phase follows over 7 points of a path from there to the crystal, which are interpolated and not relaxed. It is the charge that this route carries, and one that moves other atoms, or turns whole molecules, can give another size or the opposite sign.", "The components add as vectors along the cell's oblique axes, and so aren't projections.", "The reference was relaxed with its symmetry held, and is given with its own axes, origin and order of sites.", "The ideal field comes from the path's steepest slope of the energy against the polarisation, with the whole crystal turning over at once. Real crystals switch at far lower fields, by moving the walls between domains, if they don't break down first.", "The remaining notes are on the crystal's structure and ground state.", "The gap of an oxide of Zn, Cd, In or tetravalent Sn in r²SCAN is often half the real one."], "caution": "Some of these results are doubtful; see the notes after them.", "structure": {"cell": {"a": 11.784, "b": 3.25, "c": 5.609, "beta": 118.43}, "sites": [["Mg", "2a", 0, 0, 0], ["Zn", "2a", 0.2474, 0, 0.9094], ["Zn", "2a", 0.4985, 0, 0.495], ["Zn", "2a", 0.7481, 0, 0.4147], ["O", "2a", 0.0565, 0, 0.7219], ["O", "2a", 0.3064, 0, 0.3042], ["O", "2a", 0.5571, 0, 0.2204], ["O", "2a", 0.8096, 0, 0.8084]], "relaxed_in": "r²SCAN", "starting_structure": "a calculated one from the Materials Project"}, "values": {"spontaneous_polarisation_μC_per_cm2": 82.8, "switching_barrier_upper_bound_meV_per_atom": 145, "polar_well_depth_upper_bound_meV_per_atom": 48.8, "ideal_switching_field_upper_bound_MV_per_cm": 93.7, "its_components_along_the_axes_μC_per_cm2": {"a": -94.1, "c": -44.9}, "quanta_between_branches_μC_per_cm2": {"a": 200, "c": 95.1}, "shifts_along_the_polarisation_Å": {"Mg": 0.6, "Zn1": 0.62, "Zn2": 0.61, "Zn3": 0.61, "O1": 0.01, "O2": -0.02, "O3": 0.0, "O4": 0.01}, "reference_band_gap_eV": 1.99, "reference_energy_above_the_crystal_meV_per_atom": 48.8, "reference_structure": {"space_group": "I4/mmm", "cell": {"a": 4.25, "c": 8.519}, "sites": [["Mg", "2a", 0, 0, 0], ["Zn", "2b", 0, 0, 0.5], ["Zn", "4d", 0, 0.5, 0.25], ["O", "4c", 0, 0.5, 0], ["O", "4e", 0, 0, 0.2467]]}}, "ground_state": {"method": "r²SCAN", "program": "dft", "energy_above_hull_meV_per_atom": 25, "magnetic_order": "none"}, "notes_on_the_results": {"notes": ["The shifts of the crystal's sites run from the reference to the crystal, and are measured from the mean of the O atoms. The largest shift in any direction is 0.78 Å, of Zn.", "The path has a hump, 49% of the way from the crystal to the reference. It may be far smaller or absent on a better path, and another route could be easier. Without the hump, the barrier would be the reference's own height.", "The path has a gap at every point that was calculated.", "The search went on to far references, which take a large shear, or a shift of over 1.2 Å for some atom or 0.56 Å as a root mean square, but any that DFT was given couldn't be relaxed, or changed too far as it relaxed.", "Of three far references that were found, DFT was given only the nearest two."]}, "run_times": {"this_property": ["r²SCAN relaxation, 5 runs (8 atoms): from 5 s (128 k-points, 2 steps) to 19 s (96 k-points, 13 steps) on 4 vCPUs (AMD EPYC), summing to 67 s.", "r²SCAN relaxation (8 atoms, 252 k-points, 2 steps): 5 s on 16 vCPUs (AMD EPYC).", "r²SCAN single point, 3 runs (8 atoms): from 7 s (432 k-points) to 12 s (448 k-points) on 4 vCPUs (AMD EPYC), summing to 30 s.", "r²SCAN single point with band energies, 2 runs (8 atoms, 128 k-points): 6 s (bands at 27 k-points) and 8 s (bands at 90 k-points) on 4 vCPUs (AMD EPYC).", "r²SCAN single point with Berry-phase polarisation, 4 runs (8 atoms, 10×10×10 k-mesh): 27 to 67 s each on 4 vCPUs (AMD EPYC), summing to 3.7 min.", "r²SCAN single point with Berry-phase polarisation, 3 runs (8 atoms, 10×10×10 k-mesh): 17 to 24 s each on 16 vCPUs (AMD EPYC), summing to 63 s.", "The learned potential PET-OMat, screening of polarisation-switching paths (8 atoms, 3 paths): 19 s on 4 vCPUs (AMD EPYC).", "Together these used 42 vCPU-minutes."]}}